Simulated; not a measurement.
{"formula": "NiTa2O6", "space_group": "Pbcn", "property": "refractive index and optical absorption", "method": {"name": "r²SCAN+U by independent particles, moved to HSE06's gap, without excitons, local fields, phonons or spin–orbit coupling", "program": "dft", "known_error": "We have no test on magnets, and in our tests on 54 other crystals with direct gaps over 1.2 eV, it missed the refractive index measured below the gap by 3% on average."}, "notes": ["In a magnet one shift for all transitions is crude, and those within an ion's own shell, which colour many such crystals, are missing.", "The onsets share the error of HSE06's gap. In our tests on 44 magnetic insulators of 3d metals, HSE06 missed the measured gap, mostly an edge of absorption, by 0.7 eV on average, and was usually too wide.", "Coordinates of k are in the reciprocal axes of the conventional cell.", "The remaining notes are on the crystal's structure and ground state.", "In our tests on oxides of divalent Mn or Ni, the gap in r²SCAN with a U was mostly too narrow, by up to 1.8 eV.", "r²SCAN+U can choose the wrong magnetic order, or give one to a crystal that really has none."], "caution": "The crystal's structure or ground state is in some doubt; see the notes after the results.", "values": {"refractive_index_at_long_wavelengths": 2.15, "electronic_permittivity": 4.62, "refractive_index_at_589_nm": 2.2, "refractive_index_at_589_nm_by_polarisation": {"along a": 2.21, "along b": 2.17, "along c": 2.23}, "birefringence_at_long_wavelengths": 0.064, "birefringence_at_589_nm": 0.068, "abbe_number": 32, "onset_of_direct_absorption_at_1_per_μm_eV": 5.06, "onset_above_band_gap_eV": 0.39, "onset_of_direct_absorption_at_10_per_μm_eV": 5.29, "direct_absorption_at_589_nm_per_μm": 0, "efficiency_of_an_ideal_solar_cell_0.5_μm_thick_by_direct_absorption_percent": 0.0}, "structure": {"cell": {"a": 14.073, "b": 5.7, "c": 5.033}, "sites": [["Ni", "4c", 0, 0.1522, 0.25], ["Ta", "8d", 0.1591, 0.3227, 0.7529], ["O", "8d", 0.0788, 0.1151, 0.9106], ["O", "8d", 0.0951, 0.394, 0.4236], ["O", "8d", 0.2441, 0.3755, 0.0789]], "relaxed_in": "r²SCAN+U (U = 2.4 eV on Ni)", "starting_structure": "a guess, made by putting other elements into a known structure and scaling its cell"}, "ground_state": {"method": "r²SCAN+U", "program": "dft", "energy_above_hull_meV_per_atom": 0, "magnetic_order": "ferromagnetic", "kind_of_order_is_decided_in_this_method": false}, "notes_on_the_results": {"notes": ["Every transition is moved up by 0.95 eV, which makes the least direct gap 4.96 eV, as in HSE06. The band gap in HSE06 is 4.67 eV, and without a phonon or the flip of a spin nothing is absorbed between the two.", "The transition across r²SCAN+U's least direct gap, at a point near k = (0, 0, 0.17), is forbidden or nearly so: its Kane energy 2|p|²/m is under 0.01 eV. The first transition at that point whose mean Kane energy is 1 eV or more lies 0.74 eV higher.", "Some polarisation reaches 1 per μm at 5.02 eV, and at 5.11 eV all of them do, a spread of 0.09 eV. By axis, it is first reached at 5.02 eV along a, 5.11 eV along b and 5.06 eV along c.", "Up to 12 eV, the mean ε₂, smoothed by 0.1 eV, has peaks of 7.2 at 7.0 eV and 4.6 at 11.1 eV.", "The remaining notes are on the crystal's structure and ground state.", "The magnetic order is undecided, since the lowest states are too close to rank with confidence.", "The gap depends on the order: in r²SCAN+U and on the same k-points, another state, with opposed spins and no net moment, has a gap that is 0.09 eV wider."]}, "run_times": {"this_property": ["HSE06 single point with band energies (36 atoms, 18 k-points, bands at 9 k-points, spin-polarised): 90 s on 16 vCPUs (AMD EPYC).", "r²SCAN+U single point with independent-particle optics (36 atoms, 100 k-points, 50-point k-mesh for the optics, 318 bands, k·p interpolation between the k-points, spin-polarised): 2.3 min on 16 vCPUs (AMD EPYC).", "r²SCAN+U single point with independent-particle optics (36 atoms, 100 k-points, 1 k-point for the optics, 117 empty bands, spin-polarised): 98 s on 16 vCPUs (AMD EPYC).", "Together these used 87 vCPU-minutes."]}}